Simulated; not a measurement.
{"formula": "Nb5O12F", "space_group": "Pmma", "property": "relaxed structure and formation energy", "method": {"name": "r²SCAN", "program": "dft", "known_error": "On oxides and halides in our tests, it missed measured formation enthalpies by 0.07 eV per atom and volumes by 1% on average. Its competing phases and elements may have used any of our builds. Put on one zero, their energies agreed within 0.13 meV per atom in nine of ten, but about one magnetic run in fifty ended in another state."}, "notes": ["The hull is built from a list of measured and predicted phases of these elements, in the same method. Most of those were relaxed by a learned potential and then loosely by DFT, which in a few left the potential's cell as it was.", "In our tests the cohesive energies of 22 transition metals missed by 0.4 eV per atom on average, and a compound carries its elements' errors in proportion.", "A label such as Nb1 counts that element's sites, in the structure's order.", "The formation energy is relative to bcc Nb, O₂ molecules and F₂ molecules.", "Our list of phases has no other structure of this formula, so none was compared.", "The relaxed crystal is itself among the listed phases, one from the Materials Project.", "The gap in r²SCAN is typically 20 to 30% too narrow, by our tests."], "values": {"formation_energy_eV_per_atom": -2.911, "energy_above_hull_meV_per_atom": 24, "cohesive_energy_eV_per_atom": 6.64, "band_gap_eV": 2.15, "gap_is_direct": false, "least_direct_gap_eV": 2.87, "density_g_per_cm3": 5.15, "volume_Å3_per_atom": 12.1, "magnetic_order": "none", "dimensions_of_bonding": 3, "is_polar": false, "nearest_neighbours_Å": {"Nb–O": 1.9, "Nb–F": 2.3}, "neighbours": {"Nb1": "6 O (2 at 1.93, 2 at 2.00 and 2 at 2.08 Å) [1 more O at 2.77 Å]", "Nb2": "6 O at 1.91 to 2.15 Å and 1 F at 2.30 Å [NbO₆F pentagonal bipyramid]", "Nb3": "6 O at 1.90 to 2.13 Å and 1 F at 2.90 Å", "O1, O2, O6 and O7": "2 Nb at 1.90 to 1.93 Å (161 to 170° apart)", "O3 and O4": "3 Nb at 1.99 to 2.08 Å", "O5": "3 Nb (1 at 2.00, 1 at 2.13 and 1 at 2.15 Å)", "F": "4 Nb (2 at 2.30 and 2 at 2.90 Å, the nearest two 180° apart)"}, "shortest_distances_of_other_pairs_Å": {"Nb–Nb": 3.33}, "lowest_mixture_of_other_formulas": [{"formula": "Nb2O5", "space_group": "C2/c", "share_of_atoms": 0.778, "formation_energy_eV_per_atom": -2.889, "structure_is_from": "the Materials Project"}, {"formula": "NbO2F", "space_group": "P3_121", "share_of_atoms": 0.222, "formation_energy_eV_per_atom": -3.098, "structure_is_from": "our own calculations"}], "energy_above_that_mixture_meV_per_atom": 24}, "measured": ["Measured on Nb5O12F (orthorhombic): density 5.09 g/cm³ (calculated from X-ray cell)."], "structure": {"cell": {"a": 17.784, "b": 3.804, "c": 6.438}, "sites": [["Nb", "2e", 0.25, 0, 0.242], ["Nb", "4i", 0.0642, 0, 0.3102], ["Nb", "4i", 0.1433, 0, 0.7847], ["O", "2e", 0.25, 0, 0.8111], ["O", "2f", 0.25, 0.5, 0.1934], ["O", "4i", 0.0483, 0, 0.6191], ["O", "4i", 0.1459, 0, 0.0933], ["O", "4i", 0.1714, 0, 0.4632], ["O", "4j", 0.0583, 0.5, 0.2809], ["O", "4j", 0.1293, 0.5, 0.8003], ["F", "2a", 0, 0, 0]], "relaxed_in": "r²SCAN", "before_relaxation": {"source": "a calculated one from the Materials Project", "space_group": "Pmma", "cell": {"a": 18.378, "b": 3.892, "c": 6.379}, "sites": [["Nb", "2e", 0.25, 0, 0.2181], ["Nb", "4i", 0.0634, 0, 0.309], ["Nb", "4i", 0.1452, 0, 0.7726], ["O", "2e", 0.25, 0, 0.8547], ["O", "2f", 0.25, 0.5, 0.2044], ["O", "4i", 0.0477, 0, 0.6239], ["O", "4i", 0.1439, 0, 0.0939], ["O", "4i", 0.174, 0, 0.4655], ["O", "4j", 0.0597, 0.5, 0.293], ["O", "4j", 0.1337, 0.5, 0.7924], ["F", "2a", 0, 0, 0]]}}, "notes_on_the_results": {"notes": ["DFT reaches this structure both by itself and after a learned potential has taken the relaxation's first steps. No distortion of lower symmetry was looked for, except any that an order of spins or orbitals brings, so the crystal may be unstable against one.", "Through its 6 O, Nb1 shares edges with 2 Nb, and corners with 6 Nb (Nb–O–Nb 119 to 161°). Through its 6 O and 1 F, Nb2 shares edges with 5 Nb, and corners with 3 Nb. Through its 6 O and 1 F, Nb3 shares edges with 3 Nb, and corners with 6 Nb.", "No moments survive from a start with parallel spins.", "The band gap is indirect, from the zone-boundary point k = (0, 0.5, 0) to a point near k = (0, 0, 0.4). The least direct gap lies at the zone-boundary point k = (0, 0.5, 0). Here k is in the reciprocal axes of the conventional cell."]}, "run_times": {"relaxation_and_ground_state": ["The learned potential PET-MAD, first guess at the structure, which DFT may not use (36 atoms): 19 s on 4 vCPUs (AMD EPYC).", "r²SCAN single point, 2 runs (36 atoms, spin-polarised): 26 s (20 k-points) and 32 s (24 k-points) on 4 vCPUs (AMD EPYC).", "r²SCAN single point (36 atoms, 100 k-points): 15 s on 16 vCPUs (AMD EPYC).", "r²SCAN relaxation, 2 runs (36 atoms): 17 s (24 k-points, 7 steps) and 17 s (16 k-points, 9 steps) on 16 vCPUs (AMD EPYC).", "r²SCAN single point with band energies, 3 runs (36 atoms, 24 k-points): from 9 s (bands at 33 k-points) to 18 s (bands at 57 k-points) on 16 vCPUs (AMD EPYC), summing to 41 s.", "Together these used 29 vCPU-minutes."]}}